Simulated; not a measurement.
{"formula": "ZnIn2Se4", "space_group": "I-4", "property": "vacancy", "of": {"defect": "Zn vacancy", "charge": 0}, "method": {"name": "r²SCAN+rVV10 supercell, relaxed in a fixed cell", "program": "dft", "known_error": "In 25 pure metals the vacancy's energy was 0.3 eV from the measured one on average and up to 1.1 eV off, and five vacancies other than O's in compounds with a gap were 0.2 to 1.1 eV too low; no alloy or metallic compound was checked, and of magnetic compounds only two oxides, whose O vacancies were 0.3 and 0.9 eV too high."}, "notes": ["It is in a supercell of 63 atoms that repeats every 11.5 Å.", "In the compound the chemical potential of Zn is at most its element's, and wherever it is lower, the vacancy costs less by as much.", "Only the neutral defect was calculated, though in a crystal with a gap a charged one may cost less.", "The remaining notes are on the crystal's structure and ground state.", "The gap in r²SCAN+rVV10 is typically 20 to 30% too narrow, by our tests."], "structure": {"cell": {"a": 5.702, "c": 11.535}, "sites": [["Zn", "2a", 0, 0, 0], ["In", "2b", 0, 0, 0.5], ["In", "2c", 0, 0.5, 0.25], ["Se", "8g", 0.2153, 0.2635, 0.8685]], "relaxed_in": "r²SCAN+rVV10", "starting_structure": "a measured one from the Crystallography Open Database"}, "values": {"formation_energy_with_its_atom_put_in_its_element_eV": 3.66, "the_same_with_no_atom_moved_eV": 3.81, "element_as": "hcp Zn (space group P6_3/mmc)", "change_of_net_moment_muB": 2.0}, "ground_state": {"method": "r²SCAN+rVV10", "program": "dft", "energy_above_hull_meV_per_atom": 0, "magnetic_order": "none"}, "notes_on_the_results": {"notes": ["Relaxing moves the nearest atoms: 4 Se by 0.07 to 0.35 Å inwards. The distances that shorten by 0.4 Å or more, to under 3.6 Å, are 2 Se–Se from 4.09 to 3.50 Å.", "The crystal's gap in r²SCAN+rVV10 is 1.47 eV, and the vacancy leaves 2.0 empty states about 0.3 eV above the valence band.", "A learned potential (PET-OMat) gave DFT its first guess, and found no other low minimum by pushing the atoms around this vacancy. Two further starting structures for DFT had a new bond between two of the vacancy's anions. One of those gave the lowest form, though those anions moved apart again. Also relaxed: the same site from its first guess, 0.05 eV higher (its largest move is Se's 0.17 Å); the same site from a starting structure with bonded anions, 0.07 eV higher (its largest move is Se's 1.20 Å and its shortest new contact is Se–Se at 2.46 Å). A hybrid might put the form with bonded anions lowest, since a functional without exact exchange favours holes that are spread out. HSE with 34.5% exact exchange and spin–orbit coupling puts the Te–Te pair of CdTe's Cd vacancy 0.52 eV under the tetrahedral form (Kavanagh et al., arXiv:2103.00984)."]}, "run_times": {"this_property": ["The learned potential PET-OMat, relaxations of a supercell with a vacancy (62 atoms, 1 defect position): 26 s on 16 vCPUs (AMD EPYC).", "r²SCAN+rVV10 relaxation in a fixed cell, 6 runs (4 k-points): from 39 s (63 atoms, 5 steps) to 3.2 min (62 atoms, spin-polarised, 10 steps) on 16 vCPUs (Intel Xeon), summing to 8.4 min.", "r²SCAN+rVV10 single point, 15 runs (62 atoms): from 37 s (4 k-points, spin-polarised) to 3.8 min (3×3×3 k-mesh) on 16 vCPUs (Intel Xeon), summing to 21 min.", "r²SCAN+rVV10 single point, 2 runs (7 atoms): 8 s (36 k-points) and 27 s (243 k-points) on 4 vCPUs (Intel Xeon).", "Together these used 8.1 vCPU-hours.", "Its runs, timed or not, include those on the perfect crystal, but not any shared ones behind its element's energy."]}}